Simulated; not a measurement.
{"formula": "La2Ni3Ga4Al", "space_group": "P-4m2", "property": "orbital make-up of the electronic states", "method": {"name": "r²SCAN, with Löwdin's projections of the states", "program": "our DFT code", "known_error": "In our tests on 61 crystals, our DFT code and VASP agreed within 0.05 eV on a centre and 1 point on a share nine times in ten, but another choice of orbitals often changes a share by 10 to 60% of itself, and typically moves a centre by 0.1 eV, or by 0.3 for an early metal's d and 0.7 for a metal's p."}, "notes": ["Our DFT code projects the states on free atoms' orbitals, made orthogonal by Löwdin's method, and our own script averages over energy, so counts and shares are approximate.", "A shell's centre is the mean energy of the middle 80% of its filled states, over all its element's atoms, and its marks are the means around their 10% and 90% points. Its count includes its share of the bonds, so a formally empty shell has one too.", "Energies are from the Fermi level, and states are counted down to −12 eV, or −17 for La 5d, Ga 4s, Ga 4p and Al 3p. A shell may have gaps between its marks, so its centre is a mean and needn't be a level. Weight in a distant band can pull a mark far out, and the centre too.", "Densities of states are of both spins, and are converged to about 5%, except beside narrow peaks and in dips. Those at the Fermi level are averaged over about 0.1 eV, so beside a steep edge they take in its tail.", "The rest of the states lies in shells that aren't named, such as most elements' outer s, or in no orbital, as between the atoms. Most metals' empty p shells aren't projected on, so their neighbours' counts and shares take in part of that weight.", "The d shell of La is wide enough to take in part of the neighbours' states, so its weight in the filled states and at the Fermi level can be too high.", "The f shell of La is empty in the free atom, so its count is mixed in from other states, and its weight in the filled states and at the Fermi level depends much on the projection."], "structure": {"cell": {"a": 4.172, "c": 10.358}, "sites": [["La", "2g", 0, 0.5, 0.2588], ["Ni", "1a", 0, 0, 0], ["Ni", "2g", 0, 0.5, 0.6237], ["Ga", "1c", 0.5, 0.5, 0.5], ["Ga", "1d", 0, 0, 0.5], ["Ga", "2g", 0, 0.5, 0.8591], ["Al", "1b", 0.5, 0.5, 0]], "relaxed_in": "r²SCAN", "starting_structure": "a calculated one from the Alexandria database"}, "values": {"filled_shells": {"La 5d": {"electrons_per_atom": 2.2, "centre_eV": -2.4, "lower_mark_eV": -6.8, "upper_mark_eV": -0.3}, "La 4f": {"electrons_per_atom": 0.2, "centre_eV": -1.52, "lower_mark_eV": -4.3, "upper_mark_eV": -0.2}, "Ni 3d": {"electrons_per_atom": 8.9, "centre_eV": -1.66, "lower_mark_eV": -2.7, "upper_mark_eV": -0.8}, "Ga 4s": {"electrons_per_atom": 1.1, "centre_eV": -6.5, "lower_mark_eV": -8.7, "upper_mark_eV": -2.6}, "Ga 4p": {"electrons_per_atom": 2.3, "centre_eV": -2.73, "lower_mark_eV": -8.0, "upper_mark_eV": -0.4}, "Al 3p": {"electrons_per_atom": 2.2, "centre_eV": -3.5, "lower_mark_eV": -8.3, "upper_mark_eV": -0.7}}, "states_at_the_fermi_level_per_eV_per_atom": 0.64, "mean_states_per_eV_per_atom_in_ranges_from_the_fermi_level": {"−1.5 to 0 eV": 1.04, "−0.3 to 0 eV": 0.79, "0 to 0.3 eV": 0.56, "0 to 1.5 eV": 0.4}, "shares_at_the_fermi_level_percent": {"Ga 4p": 33, "Ni 3d": 29, "La 5d": 24, "Al 3p": 4, "La 4f": 2, "Ga 4s": 2, "the rest": 6}, "states_at_the_fermi_level_per_eV_per_atom_of_its_element": {"La 5d": 0.76, "La 4f": 0.076, "Ni 3d": 0.61, "Ga 4s": 0.03, "Ga 4p": 0.53, "Al 3p": 0.24}}, "ground_state": {"method": "r²SCAN", "program": "our DFT code", "energy_above_hull_meV_per_atom": 87, "magnetic_order": "none"}, "notes_on_the_results": {"notes": ["Within 1.5 eV of the Fermi level the density of states, per eV and atom and averaged over about 0.1 eV, is highest (3.10) at the lower end of that range. Within 1.5 eV of the Fermi level it is lowest (0.26) at +1.30 eV."]}, "run_times": {"this_property": ["Our DFT code, r²SCAN single point with density of states (10 atoms, 324 k-points, 1,792-point k-mesh for the density of states): 33 s on 16 vCPUs (AMD EPYC)."]}}